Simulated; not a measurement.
{"material": "amorphous B₂Si₂O₇ on 4H-SiC", "family": "amorphous insulators on GaN and silicon carbide", "design": {"channel": "4H-SiC", "host": "B", "guest": "Si", "share": 0.5, "nitrogen": 0}, "what": "one periodic stack of amorphous B₂Si₂O₇ and 4H-SiC(0001), with two interfaces", "formula": "B20C120H24O82Si140", "method": "Quenched from the melt with the learned potential PET-MAD, and partly relaxed in r²SCAN with the channel's inner planes held. The barriers use this stack's line-up, HSE06 edges for the channel, and dielectric-dependent PBE0 edges for the vibrating glass. The channel is two mirrored halves, whose backs are capped with hydrogen and face each other across a gap.", "check_against_measurements": {"summary": "Barriers for holes were compared with 18 photoemission values from three groups, mostly of simple oxides on GaN. A change of insulator within one group's values was 0.63 eV off, against 1.03 eV for predicting no change, but among the metal oxides alone it was hardly better than predicting no change. Barriers for electrons failed the same check (1.6 eV off, no better than no change), and oxynitrides, the interface's own dipole and the other properties are unchecked.", "properties": {"barrier for holes": {"bar": "missed, with an error in a change of 0.63 eV, where 0.5 was allowed and predicting no change gives 1.03", "least_change_taken_as_resolved": "0.65 eV"}}, "failed": {"barrier for electrons": "an error in a change of 1.63 eV, against a bar of 0.50 and 1.60 for predicting no change"}}, "known_limit": "Against 12 measured cases on GaN and SiC, ten of this method's conduction edges were within about 0.8 eV, as often high as low. MgO's was about 3 eV too low, and that of an oxide of Al and Ti 1.5 eV too high. So a change in the barrier for electrons between insulators was no better than predicting none.", "caveats": ["By our own rule, a cell is partly crystallised if its cations' strongest Bragg peak is over half a perfect crystal's. Glassy ones have 0.15 to 0.4 of it, and some lie between.", "The hybrid's gaps of these glasses can miss those of real films by about 2 eV either way. Silica's is 9.9 eV against a measured 8.9 (Afanas'ev and Stesmans, 2000), and MgO's barriers on GaN are 2.3 eV for holes and 0.1 for electrons, against a measured 1.2 and 2.8 (Supardan and colleagues, 2019)."], "against_photoemission": "This very pair wasn't compared. In the check's SiO₂ on 4H-SiC, the insulator's conduction edge over the channel's valence edge is 0.13 eV above one group's measured value, and the barrier for holes is 0.88 eV above one group's measured value. This design may miss by another amount.", "quench_ps": 13.8, "partly_crystallised": false, "strongest_bragg_peak_of_the_cations": 0.143, "barriers_ev": {"electrons": 3.511, "holes": 3.778}, "r2scan_gap_at_one_k_point_ev": 3.083, "largest_force_left_ev_angstrom": 0.096, "structure_from_learned_potential": {"lattice_angstrom": [[9.228, 5.328, 0.0], [-9.228, 5.328, 0.0], [0.0, 0.0, 45.213]], "sites_fractional": [["Si", 0.995, 0.4982, 0.6072], ["Si", 0.1654, 0.8364, 0.6046], ["Si", 0.0019, 0.9959, 0.6051], ["Si", 0.169, 0.3342, 0.6054], ["Si", 0.3352, 0.67, 0.607], ["Si", 0.3282, 0.1724, 0.6068], ["Si", 0.5123, 0.5097, 0.6084], ["Si", 0.6614, 0.8325, 0.6065], ["Si", 0.497, 0.0065, 0.6064], ["Si", 0.666, 0.335, 0.6034], ["Si", 0.8343, 0.6693, 0.6031], ["Si", 0.8321, 0.1698, 0.607], ["C", 0.1655, 0.666, 0.594], ["C", 0.3318, 0.0058, 0.5924], ["C", 0.1634, 0.1665, 0.5911], ["C", 0.3392, 0.504, 0.5938], ["C", 0.4984, 0.8383, 0.5926], ["C", 0.4987, 0.3371, 0.5932], ["C", 0.6679, 0.6715, 0.5911], ["C", 0.8328, 0.0008, 0.5948], ["C", 0.666, 0.1667, 0.5914], ["C", 0.834, 0.5017, 0.5908], ["C", 0.0002, 0.8329, 0.5898], ["C", 0.0008, 0.335, 0.5928], ["Si", 0.1661, 0.6659, 0.551], ["Si", 0.3332, 0.0015, 0.5505], ["Si", 0.1661, 0.1663, 0.55], ["Si", 0.3351, 0.501, 0.5512], ["Si", 0.4996, 0.8343, 0.5507], ["Si", 0.4992, 0.3343, 0.5508], ["Si", 0.6661, 0.6672, 0.55], ["Si", 0.8331, 0.0002, 0.5512], ["Si", 0.6664, 0.1661, 0.5501], ["Si", 0.834, 0.5003, 0.5497], ["Si", 0.0002, 0.8334, 0.5492], ["Si", 0.9999, 0.3336, 0.5507], ["C", 0.1667, 0.5, 0.5366], ["C", 0.3333, 0.8333, 0.5366], ["C", 0.1667, 1.0, 0.5366], ["C", 0.3333, 0.3333, 0.5366], ["C", 0.5, 0.6667, 0.5366], ["C", 0.5, 0.1667, 0.5366], ["C", 0.6667, 0.5, 0.5366], ["C", 0.8333, 0.8333, 0.5366], ["C", 0.6667, 1.0, 0.5366], ["C", 0.8333, 0.3333, 0.5366], ["C", 0.0, 0.6667, 0.5366], ["C", 0.0, 0.1667, 0.5366], ["Si", 0.1667, 0.5, 0.4947], ["Si", 0.3333, 0.8333, 0.4947], ["Si", 0.1667, 1.0, 0.4947], ["Si", 0.3333, 0.3333, 0.4947], ["Si", 0.5, 0.6667, 0.4947], ["Si", 0.5, 0.1667, 0.4947], ["Si", 0.6667, 0.5, 0.4947], ["Si", 0.8333, 0.8333, 0.4947], ["Si", 0.6667, 1.0, 0.4947], ["Si", 0.8333, 0.3333, 0.4947], ["Si", 0.0, 0.6667, 0.4947], ["Si", 0.0, 0.1667, 0.4947], ["C", 0.1667, 0.6667, 0.4808], ["C", 0.3333, 0.0, 0.4808], ["C", 0.1667, 0.1667, 0.4808], ["C", 0.3333, 0.5, 0.4808], ["C", 0.5, 0.8333, 0.4808], ["C", 0.5, 0.3333, 0.4808], ["C", 0.6667, 0.6667, 0.4808], ["C", 0.8333, 0.0, 0.4808], ["C", 0.6667, 0.1667, 0.4808], ["C", 0.8333, 0.5, 0.4808], ["C", 0.0, 0.8333, 0.4808], ["C", 0.0, 0.3333, 0.4808], ["Si", 0.1667, 0.6667, 0.439], ["Si", 0.3333, 0.0, 0.439], ["Si", 0.1667, 0.1667, 0.439], ["Si", 0.3333, 0.5, 0.439], ["Si", 0.5, 0.8333, 0.439], ["Si", 0.5, 0.3333, 0.439], ["Si", 0.6667, 0.6667, 0.439], ["Si", 0.8333, 0.0, 0.439], ["Si", 0.6667, 0.1667, 0.439], ["Si", 0.8333, 0.5, 0.439], ["Si", 0.0, 0.8333, 0.439], ["Si", 0.0, 0.3333, 0.439], ["C", 1.0, 0.5, 0.4252], ["C", 0.1667, 0.8333, 0.4252], ["C", 0.0, 0.0, 0.4252], ["C", 0.1667, 0.3333, 0.4252], ["C", 0.3333, 0.6667, 0.4252], ["C", 0.3333, 0.1667, 0.4252], ["C", 0.5, 0.5, 0.4252], ["C", 0.6667, 0.8333, 0.4252], ["C", 0.5, 1.0, 0.4252], ["C", 0.6667, 0.3333, 0.4252], ["C", 0.8333, 0.6667, 0.4252], ["C", 0.8333, 0.1667, 0.4252], ["Si", 1.0, 0.5, 0.3834], ["Si", 0.1667, 0.8333, 0.3834], ["Si", 0.0, 0.0, 0.3834], ["Si", 0.1667, 0.3333, 0.3834], ["Si", 0.3333, 0.6667, 0.3834], ["Si", 0.3333, 0.1667, 0.3834], ["Si", 0.5, 0.5, 0.3834], ["Si", 0.6667, 0.8333, 0.3834], ["Si", 0.5, 1.0, 0.3834], ["Si", 0.6667, 0.3333, 0.3834], ["Si", 0.8333, 0.6667, 0.3834], ["Si", 0.8333, 0.1667, 0.3834], ["C", 0.1667, 0.6667, 0.3694], ["C", 0.3333, 0.0, 0.3694], ["C", 0.1667, 0.1667, 0.3694], ["C", 0.3333, 0.5, 0.3694], ["C", 0.5, 0.8333, 0.3694], ["C", 0.5, 0.3333, 0.3694], ["C", 0.6667, 0.6667, 0.3694], ["C", 0.8333, 0.0, 0.3694], ["C", 0.6667, 0.1667, 0.3694], ["C", 0.8333, 0.5, 0.3694], ["C", 0.0, 0.8333, 0.3694], ["C", 0.0, 0.3333, 0.3694], ["H", 0.1667, 0.6667, 0.3457], ["H", 0.3333, 0.0, 0.3457], ["H", 0.1667, 0.1667, 0.3457], ["H", 0.3333, 0.5, 0.3457], ["H", 0.5, 0.8333, 0.3457], ["H", 0.5, 0.3333, 0.3457], ["H", 0.6667, 0.6667, 0.3457], ["H", 0.8333, 0.0, 0.3457], ["H", 0.6667, 0.1667, 0.3457], ["H", 0.8333, 0.5, 0.3457], ["H", 0.0, 0.8333, 0.3457], ["H", 0.0, 0.3333, 0.3457], ["Si", 0.0076, 0.5034, 0.9993], ["Si", 0.1697, 0.8387, 0.9989], ["Si", 0.0044, 0.0065, 0.9999], ["Si", 0.1636, 0.3265, 0.0011], ["Si", 0.3328, 0.6646, 1.0], ["Si", 0.339, 0.1736, 0.0007], ["Si", 0.4971, 0.4943, 0.9998], ["Si", 0.6675, 0.8355, 0.9999], ["Si", 0.5028, 0.0011, 0.0001], ["Si", 0.671, 0.3377, 0.0007], ["Si", 0.8353, 0.6707, 0.0001], ["Si", 0.8321, 0.1661, 0.0013], ["C", 0.1694, 0.6711, 0.0136], ["C", 0.3365, 0.0036, 0.0127], ["C", 0.17, 0.1664, 0.0152], ["C", 0.3315, 0.4969, 0.0135], ["C", 0.4996, 0.8323, 0.0138], ["C", 0.5048, 0.3357, 0.0151], ["C", 0.6643, 0.6658, 0.0126], ["C", 0.8351, 0.0003, 0.0143], ["C", 0.6672, 0.1688, 0.0145], ["C", 0.8395, 0.5043, 0.0131], ["C", 0.0025, 0.8377, 0.0131], ["C", 0.9998, 0.3335, 0.0138], ["Si", 0.167, 0.6677, 0.0555], ["Si", 0.3339, 0.0005, 0.0553], ["Si", 0.1672, 0.1664, 0.0563], ["Si", 0.333, 0.4994, 0.0555], ["Si", 0.4998, 0.833, 0.0556], ["Si", 0.5008, 0.3337, 0.0562], ["Si", 0.6659, 0.6665, 0.0552], ["Si", 0.8337, 0.9999, 0.0559], ["Si", 0.6665, 0.167, 0.056], ["Si", 0.8348, 0.5009, 0.0554], ["Si", 0.0007, 0.8343, 0.0553], ["Si", 0.9998, 0.3335, 0.0558], ["C", 0.1667, 0.5, 0.0695], ["C", 0.3333, 0.8333, 0.0695], ["C", 0.1667, 1.0, 0.0695], ["C", 0.3333, 0.3333, 0.0695], ["C", 0.5, 0.6667, 0.0695], ["C", 0.5, 0.1667, 0.0695], ["C", 0.6667, 0.5, 0.0695], ["C", 0.8333, 0.8333, 0.0695], ["C", 0.6667, 1.0, 0.0695], ["C", 0.8333, 0.3333, 0.0695], ["C", 0.0, 0.6667, 0.0695], ["C", 0.0, 0.1667, 0.0695], ["Si", 0.1667, 0.5, 0.1114], ["Si", 0.3333, 0.8333, 0.1114], ["Si", 0.1667, 1.0, 0.1114], ["Si", 0.3333, 0.3333, 0.1114], ["Si", 0.5, 0.6667, 0.1114], ["Si", 0.5, 0.1667, 0.1114], ["Si", 0.6667, 0.5, 0.1114], ["Si", 0.8333, 0.8333, 0.1114], ["Si", 0.6667, 1.0, 0.1114], ["Si", 0.8333, 0.3333, 0.1114], ["Si", 0.0, 0.6667, 0.1114], ["Si", 0.0, 0.1667, 0.1114], ["C", 0.1667, 0.6667, 0.1253], ["C", 0.3333, 0.0, 0.1253], ["C", 0.1667, 0.1667, 0.1253], ["C", 0.3333, 0.5, 0.1253], ["C", 0.5, 0.8333, 0.1253], ["C", 0.5, 0.3333, 0.1253], ["C", 0.6667, 0.6667, 0.1253], ["C", 0.8333, 0.0, 0.1253], ["C", 0.6667, 0.1667, 0.1253], ["C", 0.8333, 0.5, 0.1253], ["C", 0.0, 0.8333, 0.1253], ["C", 0.0, 0.3333, 0.1253], ["Si", 0.1667, 0.6667, 0.1671], ["Si", 0.3333, 0.0, 0.1671], ["Si", 0.1667, 0.1667, 0.1671], ["Si", 0.3333, 0.5, 0.1671], ["Si", 0.5, 0.8333, 0.1671], ["Si", 0.5, 0.3333, 0.1671], ["Si", 0.6667, 0.6667, 0.1671], ["Si", 0.8333, 0.0, 0.1671], ["Si", 0.6667, 0.1667, 0.1671], ["Si", 0.8333, 0.5, 0.1671], ["Si", 0.0, 0.8333, 0.1671], ["Si", 0.0, 0.3333, 0.1671], ["C", 1.0, 0.5, 0.1809], ["C", 0.1667, 0.8333, 0.1809], ["C", 0.0, 0.0, 0.1809], ["C", 0.1667, 0.3333, 0.1809], ["C", 0.3333, 0.6667, 0.1809], ["C", 0.3333, 0.1667, 0.1809], ["C", 0.5, 0.5, 0.1809], ["C", 0.6667, 0.8333, 0.1809], ["C", 0.5, 1.0, 0.1809], ["C", 0.6667, 0.3333, 0.1809], ["C", 0.8333, 0.6667, 0.1809], ["C", 0.8333, 0.1667, 0.1809], ["Si", 1.0, 0.5, 0.2228], ["Si", 0.1667, 0.8333, 0.2228], ["Si", 0.0, 0.0, 0.2228], ["Si", 0.1667, 0.3333, 0.2228], ["Si", 0.3333, 0.6667, 0.2228], ["Si", 0.3333, 0.1667, 0.2228], ["Si", 0.5, 0.5, 0.2228], ["Si", 0.6667, 0.8333, 0.2228], ["Si", 0.5, 1.0, 0.2228], ["Si", 0.6667, 0.3333, 0.2228], ["Si", 0.8333, 0.6667, 0.2228], ["Si", 0.8333, 0.1667, 0.2228], ["C", 0.1667, 0.6667, 0.2367], ["C", 0.3333, 0.0, 0.2367], ["C", 0.1667, 0.1667, 0.2367], ["C", 0.3333, 0.5, 0.2367], ["C", 0.5, 0.8333, 0.2367], ["C", 0.5, 0.3333, 0.2367], ["C", 0.6667, 0.6667, 0.2367], ["C", 0.8333, 0.0, 0.2367], ["C", 0.6667, 0.1667, 0.2367], ["C", 0.8333, 0.5, 0.2367], ["C", 0.0, 0.8333, 0.2367], ["C", 0.0, 0.3333, 0.2367], ["H", 0.1667, 0.6667, 0.2604], ["H", 0.3333, 0.0, 0.2604], ["H", 0.1667, 0.1667, 0.2604], ["H", 0.3333, 0.5, 0.2604], ["H", 0.5, 0.8333, 0.2604], ["H", 0.5, 0.3333, 0.2604], ["H", 0.6667, 0.6667, 0.2604], ["H", 0.8333, 0.0, 0.2604], ["H", 0.6667, 0.1667, 0.2604], ["H", 0.8333, 0.5, 0.2604], ["H", 0.0, 0.8333, 0.2604], ["H", 0.0, 0.3333, 0.2604], ["Si", 0.4483, 0.3106, 0.8854], ["O", 0.9813, 0.9945, 0.7103], ["O", 0.6792, 0.3365, 0.6389], ["Si", 0.388, 0.6193, 0.7243], ["Si", 0.1224, 0.4267, 0.8382], ["B", 0.8572, 0.7401, 0.8345], ["O", 0.6687, 0.8585, 0.9636], ["O", 0.7194, 0.5207, 0.6866], ["O", 0.0554, 0.2755, 0.7565], ["O", 0.7394, 0.7314, 0.7526], ["Si", 0.5729, 0.0171, 0.8487], ["O", 0.1068, 0.569, 0.8428], ["O", 0.4201, 0.3263, 0.9197], ["O", 0.4391, 0.9437, 0.8732], ["O", 0.6857, 0.0233, 0.9156], ["O", 0.1767, 0.8536, 0.963], ["O", 0.3706, 0.2992, 0.8167], ["Si", 0.7361, 0.1818, 0.9003], ["O", 0.0526, 0.4884, 0.7419], ["O", 0.2785, 0.9652, 0.9084], ["B", 0.6183, 0.7297, 0.7638], ["Si", 0.3649, 0.9699, 0.7992], ["O", 0.4845, 0.0244, 0.642], ["B", 0.1187, 0.4068, 0.7423], ["O", 0.6513, 0.2485, 0.9184], ["O", 0.1711, 0.7805, 0.749], ["B", 0.7121, 0.3698, 0.9357], ["B", 0.0731, 0.1667, 0.9492], ["O", 0.1841, 0.6941, 0.9202], ["O", 0.4916, 0.6731, 0.8953], ["B", 0.9207, 0.8702, 0.6937], ["O", 0.7774, 0.7797, 0.6862], ["O", 0.6255, 0.8107, 0.7873], ["B", 0.3768, 0.0167, 0.8857], ["O", 0.2423, 0.1037, 0.7204], ["B", 0.4673, 0.9842, 0.6713], ["O", 0.1536, 0.8444, 0.6404], ["O", 0.4654, 0.6403, 0.6918], ["O", 0.1308, 0.1573, 0.7982], ["O", 0.1427, 0.2949, 0.9654], ["O", 0.6141, 0.4306, 0.8786], ["Si", 0.0621, 0.3133, 0.9028], ["Si", 0.4085, 0.1512, 0.7115], ["O", 0.984, 0.7368, 0.8348], ["O", 0.414, 0.1515, 0.8752], ["O", 0.3543, 0.7496, 0.7285], ["O", 0.5179, 0.8974, 0.6808], ["B", 0.3369, 0.3756, 0.8369], ["O", 0.6952, 0.4028, 0.8324], ["O", 0.6172, 0.4352, 0.7436], ["O", 0.8, 0.5028, 0.9238], ["O", 0.8537, 0.0671, 0.7935], ["O", 0.8352, 0.6858, 0.9647], ["B", 0.6878, 0.4919, 0.8534], ["B", 0.6544, 0.375, 0.6896], ["O", 0.3191, 0.647, 0.964], ["B", 0.1276, 0.0944, 0.705], ["O", 0.4797, 0.4635, 0.9637], ["O", 0.0252, 0.5992, 0.7909], ["O", 0.351, 0.6806, 0.6431], ["B", 0.6929, 0.4211, 0.8028], ["Si", 0.6696, 0.0029, 0.9508], ["O", 0.4892, 0.6317, 0.7518], ["O", 0.4059, 0.9159, 0.7687], ["O", 0.0167, 0.0346, 0.9636], ["B", 0.5827, 0.3052, 0.7568], ["O", 0.3981, 0.0215, 0.6915], ["Si", 0.7478, 0.9171, 0.8109], ["O", 0.1575, 0.193, 0.683], ["B", 0.0626, 0.882, 0.6539], ["B", 0.2661, 0.1766, 0.8024], ["O", 0.509, 0.0502, 0.8193], ["B", 0.4164, 0.3304, 0.9494], ["Si", 0.0388, 0.62, 0.7555], ["O", 0.3051, 0.1875, 0.6427], ["O", 0.016, 0.9714, 0.6407], ["Si", 0.0909, 0.6847, 0.8217], ["O", 0.8496, 0.8532, 0.8223], ["O", 0.7445, 0.5585, 0.7919], ["O", 0.8118, 0.146, 0.9652], ["O", 0.2841, 0.4627, 0.8281], ["O", 0.7496, 0.3167, 0.6891], ["O", 0.297, 0.0736, 0.7933], ["O", 0.0621, 0.1753, 0.9192], ["Si", 0.8417, 0.6686, 0.9296], ["O", 0.1786, 0.3228, 0.6412], ["O", 0.6361, 0.3034, 0.7843], ["Si", 0.014, 0.2068, 0.7897], ["O", 0.9626, 0.4707, 0.6434], ["O", 0.0169, 0.3284, 0.8118], ["O", 0.7411, 0.6367, 0.8501], ["O", 0.999, 0.7848, 0.9173], ["O", 0.0243, 0.8399, 0.6821], ["O", 0.7299, 0.7072, 0.9136], ["Si", 0.4929, 0.7526, 0.6648], ["Si", 0.1623, 0.829, 0.9271], ["O", 0.3513, 0.3583, 0.8662], ["O", 0.8364, 0.6759, 0.6389], ["O", 0.4954, 0.1786, 0.7426], ["O", 0.6991, 0.16, 0.8657], ["O", 0.0334, 0.5086, 0.9633], ["O", 0.6557, 0.9312, 0.8382], ["O", 0.8217, 0.1893, 0.6433], ["O", 0.9029, 0.2931, 0.9072], ["O", 0.5081, 0.2967, 0.6924], ["O", 0.2475, 0.8261, 0.8169], ["B", 0.6063, 0.6871, 0.9039], ["O", 0.5248, 0.0003, 0.964], ["Si", 0.1796, 0.5732, 0.9417], ["Si", 0.8121, 0.3293, 0.6558], ["Si", 0.7499, 0.5873, 0.7563], ["O", 0.5566, 0.5381, 0.6445], ["O", 0.1796, 0.4568, 0.9195], ["O", 0.3497, 0.2004, 0.9647], ["Si", 0.7131, 0.6334, 0.6643], ["B", 0.2162, 0.2333, 0.6559], ["O", 0.6355, 0.809, 0.6425], ["B", 0.3141, 0.8179, 0.7487], ["O", 0.6743, 0.3496, 0.9649], ["O", 0.8978, 0.6145, 0.7416], ["O", 0.2473, 0.4576, 0.7273], ["O", 0.084, 0.3265, 0.8676]]}, "structure_after_r2scan": {"lattice_angstrom": [[9.228, 5.328, 0.0], [-9.228, 5.328, 0.0], [0.0, 0.0, 45.213]], "sites_fractional": [["Si", 0.994, 0.4962, 0.6072], ["Si", 0.1643, 0.8342, 0.6047], ["Si", 0.0005, 0.9938, 0.6053], ["Si", 0.1674, 0.3318, 0.6055], ["Si", 0.3336, 0.6675, 0.6068], ["Si", 0.3274, 0.1701, 0.6067], ["Si", 0.5107, 0.5068, 0.6082], ["Si", 0.6597, 0.8298, 0.6066], ["Si", 0.4959, 0.0034, 0.6065], ["Si", 0.6651, 0.3326, 0.6036], ["Si", 0.8328, 0.6665, 0.6033], ["Si", 0.8312, 0.1679, 0.607], ["C", 0.1644, 0.6643, 0.594], ["C", 0.3309, 0.0034, 0.5925], ["C", 0.1623, 0.1644, 0.5911], ["C", 0.3374, 0.5015, 0.5939], ["C", 0.4972, 0.8359, 0.5925], ["C", 0.498, 0.3347, 0.5932], ["C", 0.6671, 0.6697, 0.5912], ["C", 0.8314, 0.9987, 0.595], ["C", 0.6647, 0.1645, 0.5916], ["C", 0.8327, 0.4997, 0.5909], ["C", 0.9987, 0.8306, 0.59], ["C", 0.0002, 0.3332, 0.5928], ["Si", 0.1658, 0.6655, 0.551], ["Si", 0.333, 0.0011, 0.5506], ["Si", 0.1658, 0.1658, 0.5501], ["Si", 0.3349, 0.5004, 0.5512], ["Si", 0.4995, 0.8339, 0.5507], ["Si", 0.4991, 0.3338, 0.5508], ["Si", 0.6661, 0.6669, 0.5501], ["Si", 0.8328, 0.9998, 0.5512], ["Si", 0.6662, 0.1656, 0.5503], ["Si", 0.8338, 0.5001, 0.5499], ["Si", 0.9999, 0.8329, 0.5494], ["Si", 0.9999, 0.3332, 0.5508], ["C", 0.1667, 0.5, 0.5366], ["C", 0.3333, 0.8333, 0.5366], ["C", 0.1667, 1.0, 0.5366], ["C", 0.3333, 0.3333, 0.5366], ["C", 0.5, 0.6667, 0.5366], ["C", 0.5, 0.1667, 0.5366], ["C", 0.6667, 0.5, 0.5366], ["C", 0.8333, 0.8333, 0.5366], ["C", 0.6667, 1.0, 0.5366], ["C", 0.8333, 0.3333, 0.5366], ["C", 0.0, 0.6667, 0.5366], ["C", 0.0, 0.1667, 0.5366], ["Si", 0.1667, 0.5, 0.4947], ["Si", 0.3333, 0.8333, 0.4947], ["Si", 0.1667, 1.0, 0.4947], ["Si", 0.3333, 0.3333, 0.4947], ["Si", 0.5, 0.6667, 0.4947], ["Si", 0.5, 0.1667, 0.4947], ["Si", 0.6667, 0.5, 0.4947], ["Si", 0.8333, 0.8333, 0.4947], ["Si", 0.6667, 1.0, 0.4947], ["Si", 0.8333, 0.3333, 0.4947], ["Si", 0.0, 0.6667, 0.4947], ["Si", 0.0, 0.1667, 0.4947], ["C", 0.1667, 0.6667, 0.4808], ["C", 0.3333, 0.0, 0.4808], ["C", 0.1667, 0.1667, 0.4808], ["C", 0.3333, 0.5, 0.4808], ["C", 0.5, 0.8333, 0.4808], ["C", 0.5, 0.3333, 0.4808], ["C", 0.6667, 0.6667, 0.4808], ["C", 0.8333, 0.0, 0.4808], ["C", 0.6667, 0.1667, 0.4808], ["C", 0.8333, 0.5, 0.4808], ["C", 0.0, 0.8333, 0.4808], ["C", 0.0, 0.3333, 0.4808], ["Si", 0.1667, 0.6667, 0.439], ["Si", 0.3333, 0.0, 0.439], ["Si", 0.1667, 0.1667, 0.439], ["Si", 0.3333, 0.5, 0.439], ["Si", 0.5, 0.8333, 0.439], ["Si", 0.5, 0.3333, 0.439], ["Si", 0.6667, 0.6667, 0.439], ["Si", 0.8333, 0.0, 0.439], ["Si", 0.6667, 0.1667, 0.439], ["Si", 0.8333, 0.5, 0.439], ["Si", 0.0, 0.8333, 0.439], ["Si", 0.0, 0.3333, 0.439], ["C", 1.0, 0.5, 0.4252], ["C", 0.1667, 0.8333, 0.4252], ["C", 0.0, 0.0, 0.4252], ["C", 0.1667, 0.3333, 0.4252], ["C", 0.3333, 0.6667, 0.4252], ["C", 0.3333, 0.1667, 0.4252], ["C", 0.5, 0.5, 0.4252], ["C", 0.6667, 0.8333, 0.4252], ["C", 0.5, 1.0, 0.4252], ["C", 0.6667, 0.3333, 0.4252], ["C", 0.8333, 0.6667, 0.4252], ["C", 0.8333, 0.1667, 0.4252], ["Si", 1.0, 0.5, 0.3834], ["Si", 0.1667, 0.8333, 0.3834], ["Si", 0.0, 0.0, 0.3834], ["Si", 0.1667, 0.3333, 0.3834], ["Si", 0.3333, 0.6667, 0.3834], ["Si", 0.3333, 0.1667, 0.3834], ["Si", 0.5, 0.5, 0.3834], ["Si", 0.6667, 0.8333, 0.3834], ["Si", 0.5, 1.0, 0.3834], ["Si", 0.6667, 0.3333, 0.3834], ["Si", 0.8333, 0.6667, 0.3834], ["Si", 0.8333, 0.1667, 0.3834], ["C", 0.1667, 0.6667, 0.3694], ["C", 0.3333, 0.0, 0.3694], ["C", 0.1667, 0.1667, 0.3694], ["C", 0.3333, 0.5, 0.3694], ["C", 0.5, 0.8333, 0.3694], ["C", 0.5, 0.3333, 0.3694], ["C", 0.6667, 0.6667, 0.3694], ["C", 0.8333, 0.0, 0.3694], ["C", 0.6667, 0.1667, 0.3694], ["C", 0.8333, 0.5, 0.3694], ["C", 0.0, 0.8333, 0.3694], ["C", 0.0, 0.3333, 0.3694], ["H", 0.1667, 0.6667, 0.3457], ["H", 0.3333, 0.0, 0.3457], ["H", 0.1667, 0.1667, 0.3457], ["H", 0.3333, 0.5, 0.3457], ["H", 0.5, 0.8333, 0.3457], ["H", 0.5, 0.3333, 0.3457], ["H", 0.6667, 0.6667, 0.3457], ["H", 0.8333, 0.0, 0.3457], ["H", 0.6667, 0.1667, 0.3457], ["H", 0.8333, 0.5, 0.3457], ["H", 0.0, 0.8333, 0.3457], ["H", 0.0, 0.3333, 0.3457], ["Si", 0.0063, 0.5006, 0.9993], ["Si", 0.1682, 0.8353, 0.999], ["Si", 0.0029, 0.0034, 0.0004], ["Si", 0.1622, 0.3241, 0.0013], ["Si", 0.3312, 0.6619, 0.9998], ["Si", 0.3371, 0.1705, 0.0011], ["Si", 0.4958, 0.4918, 0.9996], ["Si", 0.6664, 0.8332, 0.0], ["Si", 0.5016, 0.9988, 0.0001], ["Si", 0.6695, 0.335, 0.0005], ["Si", 0.834, 0.6682, 0.0], ["Si", 0.8308, 0.1639, 0.0013], ["C", 0.1683, 0.6687, 0.0136], ["C", 0.3351, 0.0009, 0.0127], ["C", 0.169, 0.1644, 0.0155], ["C", 0.3307, 0.4951, 0.0134], ["C", 0.498, 0.8298, 0.0138], ["C", 0.5038, 0.3335, 0.015], ["C", 0.6635, 0.6637, 0.0125], ["C", 0.834, 0.9983, 0.0145], ["C", 0.6662, 0.167, 0.0144], ["C", 0.8382, 0.5019, 0.0129], ["C", 0.0013, 0.8348, 0.0132], ["C", 0.9986, 0.3313, 0.0139], ["Si", 0.1668, 0.6673, 0.0554], ["Si", 0.3338, 0.0001, 0.0553], ["Si", 0.167, 0.1661, 0.0563], ["Si", 0.3328, 0.4989, 0.0554], ["Si", 0.4993, 0.8324, 0.0555], ["Si", 0.5007, 0.3333, 0.0561], ["Si", 0.6655, 0.6659, 0.0552], ["Si", 0.8335, 0.9995, 0.0559], ["Si", 0.6663, 0.1668, 0.0558], ["Si", 0.8347, 0.5004, 0.0552], ["Si", 0.0004, 0.8338, 0.0553], ["Si", 0.9994, 0.3329, 0.0557], ["C", 0.1667, 0.5, 0.0695], ["C", 0.3333, 0.8333, 0.0695], ["C", 0.1667, 1.0, 0.0695], ["C", 0.3333, 0.3333, 0.0695], ["C", 0.5, 0.6667, 0.0695], ["C", 0.5, 0.1667, 0.0695], ["C", 0.6667, 0.5, 0.0695], ["C", 0.8333, 0.8333, 0.0695], ["C", 0.6667, 1.0, 0.0695], ["C", 0.8333, 0.3333, 0.0695], ["C", 0.0, 0.6667, 0.0695], ["C", 0.0, 0.1667, 0.0695], ["Si", 0.1667, 0.5, 0.1114], ["Si", 0.3333, 0.8333, 0.1114], ["Si", 0.1667, 1.0, 0.1114], ["Si", 0.3333, 0.3333, 0.1114], ["Si", 0.5, 0.6667, 0.1114], ["Si", 0.5, 0.1667, 0.1114], ["Si", 0.6667, 0.5, 0.1114], ["Si", 0.8333, 0.8333, 0.1114], ["Si", 0.6667, 1.0, 0.1114], ["Si", 0.8333, 0.3333, 0.1114], ["Si", 0.0, 0.6667, 0.1114], ["Si", 0.0, 0.1667, 0.1114], ["C", 0.1667, 0.6667, 0.1253], ["C", 0.3333, 0.0, 0.1253], ["C", 0.1667, 0.1667, 0.1253], ["C", 0.3333, 0.5, 0.1253], ["C", 0.5, 0.8333, 0.1253], ["C", 0.5, 0.3333, 0.1253], ["C", 0.6667, 0.6667, 0.1253], ["C", 0.8333, 0.0, 0.1253], ["C", 0.6667, 0.1667, 0.1253], ["C", 0.8333, 0.5, 0.1253], ["C", 0.0, 0.8333, 0.1253], ["C", 0.0, 0.3333, 0.1253], ["Si", 0.1667, 0.6667, 0.1671], ["Si", 0.3333, 0.0, 0.1671], ["Si", 0.1667, 0.1667, 0.1671], ["Si", 0.3333, 0.5, 0.1671], ["Si", 0.5, 0.8333, 0.1671], ["Si", 0.5, 0.3333, 0.1671], ["Si", 0.6667, 0.6667, 0.1671], ["Si", 0.8333, 0.0, 0.1671], ["Si", 0.6667, 0.1667, 0.1671], ["Si", 0.8333, 0.5, 0.1671], ["Si", 0.0, 0.8333, 0.1671], ["Si", 0.0, 0.3333, 0.1671], ["C", 1.0, 0.5, 0.1809], ["C", 0.1667, 0.8333, 0.1809], ["C", 0.0, 0.0, 0.1809], ["C", 0.1667, 0.3333, 0.1809], ["C", 0.3333, 0.6667, 0.1809], ["C", 0.3333, 0.1667, 0.1809], ["C", 0.5, 0.5, 0.1809], ["C", 0.6667, 0.8333, 0.1809], ["C", 0.5, 1.0, 0.1809], ["C", 0.6667, 0.3333, 0.1809], ["C", 0.8333, 0.6667, 0.1809], ["C", 0.8333, 0.1667, 0.1809], ["Si", 1.0, 0.5, 0.2228], ["Si", 0.1667, 0.8333, 0.2228], ["Si", 0.0, 0.0, 0.2228], ["Si", 0.1667, 0.3333, 0.2228], ["Si", 0.3333, 0.6667, 0.2228], ["Si", 0.3333, 0.1667, 0.2228], ["Si", 0.5, 0.5, 0.2228], ["Si", 0.6667, 0.8333, 0.2228], ["Si", 0.5, 1.0, 0.2228], ["Si", 0.6667, 0.3333, 0.2228], ["Si", 0.8333, 0.6667, 0.2228], ["Si", 0.8333, 0.1667, 0.2228], ["C", 0.1667, 0.6667, 0.2367], ["C", 0.3333, 0.0, 0.2367], ["C", 0.1667, 0.1667, 0.2367], ["C", 0.3333, 0.5, 0.2367], ["C", 0.5, 0.8333, 0.2367], ["C", 0.5, 0.3333, 0.2367], ["C", 0.6667, 0.6667, 0.2367], ["C", 0.8333, 0.0, 0.2367], ["C", 0.6667, 0.1667, 0.2367], ["C", 0.8333, 0.5, 0.2367], ["C", 0.0, 0.8333, 0.2367], ["C", 0.0, 0.3333, 0.2367], ["H", 0.1667, 0.6667, 0.2604], ["H", 0.3333, 0.0, 0.2604], ["H", 0.1667, 0.1667, 0.2604], ["H", 0.3333, 0.5, 0.2604], ["H", 0.5, 0.8333, 0.2604], ["H", 0.5, 0.3333, 0.2604], ["H", 0.6667, 0.6667, 0.2604], ["H", 0.8333, 0.0, 0.2604], ["H", 0.6667, 0.1667, 0.2604], ["H", 0.8333, 0.5, 0.2604], ["H", 0.0, 0.8333, 0.2604], ["H", 0.0, 0.3333, 0.2604], ["Si", 0.4431, 0.2987, 0.886], ["O", 0.9764, 0.9884, 0.7102], ["O", 0.679, 0.3334, 0.6392], ["Si", 0.381, 0.6025, 0.7237], ["Si", 0.1112, 0.399, 0.838], ["B", 0.8581, 0.7253, 0.835], ["O", 0.6677, 0.8558, 0.9638], ["O", 0.7099, 0.5131, 0.6875], ["O", 0.0532, 0.2547, 0.7569], ["O", 0.733, 0.711, 0.7535], ["Si", 0.5694, 0.0017, 0.8492], ["O", 0.095, 0.5406, 0.843], ["O", 0.4118, 0.3173, 0.9199], ["O", 0.4368, 0.9311, 0.8739], ["O", 0.6833, 0.0174, 0.9157], ["O", 0.1739, 0.8465, 0.9631], ["O", 0.354, 0.2654, 0.8168], ["Si", 0.7334, 0.1745, 0.9], ["O", 0.046, 0.4653, 0.7425], ["O", 0.2783, 0.9573, 0.909], ["B", 0.6113, 0.709, 0.7646], ["Si", 0.356, 0.9421, 0.7998], ["O", 0.4841, 0.0172, 0.6423], ["B", 0.1144, 0.3859, 0.7427], ["O", 0.6517, 0.2445, 0.9179], ["O", 0.1596, 0.7569, 0.7496], ["B", 0.711, 0.3648, 0.9356], ["B", 0.071, 0.161, 0.9499], ["O", 0.1787, 0.6855, 0.9199], ["O", 0.4809, 0.6561, 0.8993], ["B", 0.9163, 0.864, 0.6937], ["O", 0.7731, 0.7728, 0.6862], ["O", 0.6153, 0.7804, 0.7895], ["B", 0.3768, 0.0066, 0.8865], ["O", 0.2369, 0.0951, 0.7206], ["B", 0.461, 0.974, 0.6713], ["O", 0.1511, 0.8403, 0.6406], ["O", 0.4582, 0.6283, 0.6912], ["O", 0.1147, 0.1241, 0.7983], ["O", 0.1404, 0.2904, 0.9656], ["O", 0.6079, 0.4233, 0.88], ["Si", 0.0584, 0.3029, 0.903], ["Si", 0.4019, 0.1383, 0.7118], ["O", 0.9846, 0.7214, 0.8345], ["O", 0.4173, 0.1423, 0.8761], ["O", 0.3414, 0.7284, 0.728], ["O", 0.5101, 0.8867, 0.6815], ["B", 0.3246, 0.3477, 0.8362], ["O", 0.6793, 0.3828, 0.8338], ["O", 0.6058, 0.4154, 0.745], ["O", 0.7994, 0.4983, 0.9238], ["O", 0.8411, 0.04, 0.7919], ["O", 0.8326, 0.682, 0.9646], ["B", 0.6817, 0.4782, 0.8546], ["B", 0.6521, 0.3677, 0.6903], ["O", 0.3161, 0.6421, 0.9638], ["B", 0.1233, 0.0874, 0.705], ["O", 0.4774, 0.4584, 0.9636], ["O", 0.0176, 0.5747, 0.7914], ["O", 0.3468, 0.676, 0.643], ["B", 0.6797, 0.4001, 0.8041], ["Si", 0.6682, 0.9993, 0.9509], ["O", 0.4843, 0.6195, 0.751], ["O", 0.3964, 0.8916, 0.7687], ["O", 0.0151, 0.0295, 0.9641], ["B", 0.5701, 0.2845, 0.758], ["O", 0.388, 0.0095, 0.6911], ["Si", 0.7414, 0.8954, 0.8115], ["O", 0.1561, 0.1862, 0.683], ["B", 0.0602, 0.878, 0.654], ["B", 0.2495, 0.1427, 0.8028], ["O", 0.501, 0.0266, 0.8195], ["B", 0.4125, 0.3245, 0.9497], ["Si", 0.0293, 0.5951, 0.756], ["O", 0.304, 0.1849, 0.6426], ["O", 0.0147, 0.9682, 0.6408], ["Si", 0.085, 0.6599, 0.822], ["O", 0.8484, 0.8377, 0.823], ["O", 0.736, 0.5376, 0.793], ["O", 0.8101, 0.1428, 0.9652], ["O", 0.271, 0.4335, 0.8267], ["O", 0.7513, 0.3153, 0.6892], ["O", 0.2785, 0.0374, 0.7943], ["O", 0.058, 0.1668, 0.9199], ["Si", 0.8402, 0.6639, 0.9297], ["O", 0.1747, 0.3174, 0.6414], ["O", 0.6198, 0.2813, 0.7858], ["Si", 0.003, 0.1792, 0.7894], ["O", 0.9619, 0.4687, 0.6434], ["O", 0.0027, 0.2967, 0.8123], ["O", 0.7442, 0.6234, 0.8511], ["O", 0.9975, 0.7798, 0.9173], ["O", 0.0201, 0.8346, 0.682], ["O", 0.7296, 0.7037, 0.9133], ["Si", 0.4878, 0.7445, 0.6647], ["Si", 0.1598, 0.8217, 0.9274], ["O", 0.3459, 0.3407, 0.8655], ["O", 0.8336, 0.67, 0.6393], ["O", 0.4848, 0.1591, 0.7433], ["O", 0.6946, 0.1478, 0.8655], ["O", 0.0319, 0.5031, 0.9633], ["O", 0.655, 0.9174, 0.839], ["O", 0.8214, 0.1874, 0.6433], ["O", 0.9004, 0.2862, 0.9064], ["O", 0.5064, 0.2842, 0.6934], ["O", 0.2456, 0.7956, 0.8177], ["B", 0.5996, 0.6754, 0.9062], ["O", 0.5238, 0.9975, 0.964], ["Si", 0.1768, 0.566, 0.9415], ["Si", 0.8126, 0.3273, 0.6558], ["Si", 0.7413, 0.5659, 0.7573], ["O", 0.5547, 0.5337, 0.6443], ["O", 0.1747, 0.449, 0.9191], ["O", 0.3462, 0.1953, 0.9651], ["Si", 0.7093, 0.626, 0.6644], ["B", 0.2134, 0.2281, 0.6559], ["O", 0.6306, 0.8038, 0.6426], ["B", 0.3027, 0.795, 0.7487], ["O", 0.6699, 0.3437, 0.9646], ["O", 0.8861, 0.5862, 0.7425], ["O", 0.2433, 0.4392, 0.7276], ["O", 0.0792, 0.3037, 0.8678]]}, "definitions": "The barrier for holes is the channel's valence edge less the insulator's, and that for electrons is the insulator's conduction edge less the channel's. By our own rule, the glass's valence edge passes over one filled level for every 20 anions, which in oxides usually puts it 0.2 to 0.7 eV under the highest, and with nitrogen can put it further. Its conduction edge passes over up to as many empty levels that are spread over fewer than ten atoms.", "run_times": ["r²SCAN and HSE06 on the channel's crystal (8 atoms): 8 s on 16 vCPUs (Intel Xeon).", "melt, quench and vibrations of the glass with PET-MAD, 6 runs (121 atoms): 1,122 to 1,188 s each on 4 vCPUs (Intel Xeon).", "r²SCAN relaxation of the glass in the DFT code, 6 runs (121 atoms): 136 to 361 s each on 16 vCPUs (AMD EPYC, Intel Xeon).", "levels of the glass in the DFT code, once with HSE06 and twice with dielectric-dependent PBE0, 6 runs (121 atoms): 180 to 384 s each on 16 vCPUs (AMD EPYC, Intel Xeon).", "melt and quench of the insulator on the channel with PET-MAD, 10 runs (290 atoms): 1,179 to 2,809 s each on 16 vCPUs (AMD EPYC).", "r²SCAN relaxation of the stack in the DFT code, 10 runs (386 atoms): 188 to 384 s each on 16 vCPUs (AMD EPYC, Intel Xeon)."]}